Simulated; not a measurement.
{"formula": "MgAl2C2", "space_group": "P-3m1", "property": "dielectric response", "method": {"name": "r²SCAN perturbation theory, at 0 K", "program": "dft", "known_error": "In our tests against measurements, in r²SCAN, electronic permittivities of main-group and closed-shell compounds were typically 4% too high (65 crystals), and static ones from 20 to 40 were 16% off (20, mostly measured at room temperature)."}, "notes": ["The indices and the reflectance, at normal incidence, hold well below the gap and above the vibrations, and the polarisability is by Clausius and Mossotti's relation. A single permittivity is a mean over directions, and the single index and the reflectance follow from the mean electronic permittivity. The principal indices are listed lowest first, and the birefringence is their spread.", "Tensors have x along a and y in the plane of a and b, and a Born tensor is that of the atom at its site's listed position, with a row for each direction of the field.", "The listed frequencies are harmonic, at Γ and transverse, with each degenerate set given once. Stability away from Γ wasn't calculated.", "The remaining notes are on the crystal's structure and ground state.", "The gap in r²SCAN is typically 20 to 30% too narrow, by our tests."], "structure": {"cell": {"a": 3.373, "c": 5.784}, "sites": [["Mg", "1a", 0, 0, 0], ["Al", "2d", "1/3", "2/3", 0.3505], ["C", "2d", "1/3", "2/3", 0.7296]], "relaxed_in": "r²SCAN", "starting_structure": "a measured one from the Crystallography Open Database"}, "values": {"static_permittivity": 20.1, "electronic_permittivity": 7.27, "ionic_permittivity": 12.9, "refractive_index": 2.7, "principal_refractive_indices": [2.632, 2.632, 2.822], "birefringence": 0.189, "reflectance_below_the_gap": 0.211, "electronic_polarisability_Å3_per_formula_unit": 9.2, "static_permittivity_tensor": [[15.3, 0, 0], [0, 15.3, 0], [0, 0, 29.9]], "electronic_permittivity_tensor": [[6.93, 0, 0], [0, 6.93, 0], [0, 0, 7.96]], "born_charges_e": [{"site": "Mg", "mean": 2.27, "tensor": [[2.0, 0, 0], [0, 2.0, 0], [0, 0, 2.8]]}, {"site": "Al", "mean": 2.15, "tensor": [[2.25, 0, 0], [0, 2.25, 0], [0, 0, 1.95]]}, {"site": "C", "mean": -3.29, "tensor": [[-3.26, 0, 0], [0, -3.26, 0], [0, 0, -3.35]]}], "infrared_active_frequencies_cm-1": [220, 287, 498, 659], "permittivity_that_each_adds": [2.82, 6.64, 0.66, 2.74], "other_optical_frequencies_cm-1": [314, 388, 586, 654], "highest_polar_longitudinal_frequency_cm-1": 839}, "ground_state": {"method": "r²SCAN", "program": "dft", "energy_above_hull_meV_per_atom": 0, "magnetic_order": "none"}, "notes_on_the_results": {"notes": ["Of the 12.9 that the ions add to the mean permittivity, 6.64 comes from the vibration at 287 cm⁻¹ (kinetic energy 51% C and 49% Mg), 2.82 from that at 220 cm⁻¹ (76% Mg and 16% Al) and 2.74 from that at 659 cm⁻¹ (68% C and 31% Al). The polar vibrations' mean frequency, weighted by what each adds and taken over inverse squares, is 295 cm⁻¹.", "The lowest optical vibration's kinetic energy is 76% Mg and 16% Al, and the highest one's 68% C and 31% Al.", "The structure's symmetry forbids piezoelectricity."]}, "run_times": {"this_property": ["r²SCAN DFPT Γ-point phonons, permittivity and Born charges with their ground state (5 atoms, 196 k-points, 600-point k-mesh for the field's response in a reduced basis): 71 s on 4 vCPUs (AMD EPYC)."]}}